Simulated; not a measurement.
{"formula": "AgC3O2N4H3", "space_group": "P-1", "property": "band gap", "method": {"name": "HSE06, without phonons or spin–orbit coupling, but for the values that name the coupling", "program": "dft"}, "notes": ["Coordinates of k are in the reciprocal axes of the conventional cell."], "structure": {"cell": {"a": 4.994, "b": 7.522, "c": 8.178, "alpha": 110.29, "beta": 100.75, "gamma": 105.26}, "sites": [["Ag", "2i", 0.1118, 0.3371, 0.4572], ["C", "2i", 0.2789, 0.7467, 0.2771], ["C", "2i", 0.3337, 0.6672, 0.8555], ["C", "2i", 0.4525, 0.2267, 0.9501], ["O", "2i", 0.1105, 0.7125, 0.8286], ["O", "2i", 0.4091, 0.5454, 0.7408], ["N", "2i", 0.1611, 0.8622, 0.3782], ["N", "2i", 0.2213, 1.031, 0.3455], ["N", "2i", 0.3675, 1.0204, 0.2302], ["N", "2i", 0.408, 0.8433, 0.1869], ["H", "2i", 0.2782, 0.5991, 0.2662], ["H", "2i", 0.284, 0.0951, 0.9428], ["H", "2i", 0.351, 0.3264, 0.9171]], "relaxed_in": "r²SCAN+rVV10", "starting_structure": "a measured one from the Crystallography Open Database"}, "values": {"band_gap_eV": 4.69, "gap_type": "indirect", "valence_top_at": "zone-boundary point k = (0.5, 0, −0.5)", "conduction_bottom_at": "zone-boundary point k = (0.5, 0, 0)", "least_direct_gap_eV": 4.77, "least_direct_gap_at": "zone-boundary point k = (0.5, 0, 0)", "band_gap_with_spin_orbit_eV": 4.66}, "ground_state": {"method": "r²SCAN+rVV10", "program": "dft", "energy_above_hull_meV_per_atom": 324, "band_gap_eV": 3.28, "magnetic_order": "none"}, "notes_on_the_results": {"notes": ["The gap with spin–orbit coupling is HSE06's, less the 0.03 eV that the coupling takes from the gap in r²SCAN on this structure."], "on_the_method": {"known_error": "In our tests on crystals other than halides to which it gave 4 to 6 eV, HSE06 missed 14 measured band gaps by 0.4 eV on average, nearly always too narrow, and 28 edges of absorption by as much, either way."}}, "run_times": {"this_property": ["HSE06 single point with band energies (26 atoms, 36 k-points, bands at 8 k-points): 33 s on 16 vCPUs (AMD EPYC).", "r²SCAN single point, 2 runs (26 atoms): 6 s (45 k-points) and 18 s (200 k-points) on 16 vCPUs (AMD EPYC).", "r²SCAN single point with band energies, 2 runs (26 atoms, 45 k-points): 8 s (bands at 37 k-points) and 12 s (bands at 153 k-points) on 16 vCPUs (AMD EPYC).", "r²SCAN+SOC single point with band energies (26 atoms, 45 k-points, with a search for the band edges over many further k-points): 16 s on 16 vCPUs (AMD EPYC).", "Together these used 25 vCPU-minutes.", "Of these, the runs added for a study of the band edges with spin–orbit coupling (methods run: r²SCAN, r²SCAN+SOC) used 16 vCPU-minutes.", "A calculation may also rest on runs that weren't added for it."]}}